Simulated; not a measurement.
{"step": "CH3NCH* → CH3NC* + H*", "face": "Mo₅Si₃(110)", "about": "Part of a network of reactions for the thermal atomic layer deposition of Mo5Si3 on itself. The slab was cut from the crystal at rev-vdW-DF2's lattice (a = 9.661, c = 4.905 Å), and is 6.8 Å thick, with its lowest 39% of atoms held and Si outermost. In rev-vdW-DF2 it had the lowest surface energy of 18 endings of 3 low-index faces that aren't polar, each in its smallest cell, at chemical potentials midway between those of the film's equilibria with its two neighbouring solids. In rev-vdW-DF2's tests of this slab with Cl, CO and an adatom, a finer k-mesh than the energies' moved an energy of adsorption by up to 0.01 eV (0.7%), a wider cell (where the site was the same) by 0.010 eV (0.5%), and more held layers by 0.11 eV (5.8%), where the percentages are of those energies' mean size.", "method": "Plane-wave PAW DFT in our DFT code. rev-vdW-DF2 made the structures and vibrations, from starts that learned potentials proposed, and r²SCAN+rVV10, optB88-vdW and RPBE are single points on those structures. optB88-vdW is close kin to rev-vdW-DF2, so their agreement shows little, and RPBE has no dispersion, so it binds large fragments too weakly. A star marks what is adsorbed. Each fragment is alone in its cell on a clean face, where a film that grows is crowded and rough. Energies are electronic, with no zero-point energy unless they say so. The slab is Mo30Si24, with its lowest 21 atoms held, in a cell of 1.01 nm² by 25 Å, with a dipole correction. Its k-mesh is 2×2 shifted for structures and 3×3 for energies, which are extrapolated from a Gaussian smearing of 0.2 eV. Each energy had a search for lower electronic states. rev-vdW-DF2's also tested for a magnet, and the other methods have spin only where it found one. Wavenumbers are with the slab held still, so by the reduced mass the stretch of a bond to one of its atoms is too low, by up to about half where that atom is much the lighter. Reactants and products are each at their lowest found, and apart, from runs that aren't among those timed here. Atoms count as bonded within 1.22 times the sum of their covalent radii plus 0.1 Å, and hollows of different stacking aren't told apart.", "search": "The learned potential PET-MAD began 18 scans and 40 guesses with the bonds half made, and refined the lowest, which it also tried at 24 other places. Another learned potential climbed from 32 copies of the lowest tops. DFT tried 3 of the lowest paths, and a lower one may exist. Moves between sites and conformers are taken to be faster than the step. One calculator jumped between all these structures, which is the likely cause of any warning on its trajectory's energy.", "known_errors": ["Against 15 barriers of small molecules on Ru, Rh, Ir and NiAl, derived from measurements (three are those of functionals that match molecular beams, one of them RPBE), the mean absolute error was 0.41 eV (46% of the mean size) in rev-vdW-DF2, 0.50 (55%) in r²SCAN+rVV10, 0.35 (39%) in optB88-vdW and 0.16 (18%) in RPBE. On average rev-vdW-DF2 put the 7 from the gas 0.56 eV (77%) too low, the 5 splittings on the surface 0.29 eV (31%) too low and the 3 recombinations 0.28 eV (22%) too high. In rev-vdW-DF2, 29 differences between them of over 0.2 eV (0.87 on average) were 58% off, and 86% had the right sign. So rev-vdW-DF2 missed our pass mark (0.2 eV and 25%, with differences under 50% off and 85% right in sign). RPBE met it. Trends between faces are barely tested. No measured case had a halogen, a precursor or a large ligand, or was on Mo or a silicide.", "A random 162 steps were searched again on PET-MAD alone, about three times as hard and from another seed. In rev-vdW-DF2 its top was over 0.1 eV lower (about 14% of a typical barrier) in 24, and that much higher in 11. Only 10 of the lower ones were converged saddles that lead to the products, and those were at most 0.5 eV lower.", "As a test of the program alone, VASP made r²SCAN+rVV10 single points on the same structures for 1099 steps of smaller fragments without spin. Its barriers differed from our DFT code's by a mean 0.004 eV (0.6% of their mean size), and by at most 0.03."], "outcome": "The top is a saddle that was converged on DFT's forces, with a negative curvature along its mode. DFT relaxations from its two sides gave the structures before and after it. Those could stop at 0.05 eV/Å, so either may be a shelf and no true minimum.", "top_above_the_reactants_eV": {"rev-vdW-DF2": 1.25, "r²SCAN+rVV10": 1.34, "optB88-vdW": 1.2, "RPBE": 0.87, "range": "0.47 eV, 40% of their mean size (0.14 eV without RPBE)"}, "reaction_energy_eV": {"rev-vdW-DF2": 0.4, "r²SCAN+rVV10": 0.39, "optB88-vdW": 0.38, "RPBE": 0.21, "range": "0.19 eV, 55% of their mean size (0.02 eV without RPBE)", "signs": "agree"}, "rates": {"about": "By transition-state theory, at kT/h over the highest in free energy of the top and the two sides, with no tunnelling, diffusion or count of equivalent paths. Where two fragments meet, a constant is per site, and is to be multiplied by both coverages. The adsorbate's atoms vibrate harmonically on a rigid slab, with imaginary modes and those under 50 cm⁻¹ raised to that, which understates the entropy of what is loosely bound.", "°C": [200, 300, 400], "forward": {"rev-vdW-DF2_zero_point_change_to_the_top_eV": -0.18, "rev-vdW-DF2_prefactor_over_the_top_at_300_°C_per_s": "2.5e+14", "log10_rate_constant_per_s": {"rev-vdW-DF2": [2.8, 4.9, 6.4], "r²SCAN+rVV10": [1.8, 4.1, 5.8], "optB88-vdW": [3.3, 5.4, 6.8], "RPBE": [6.9, 8.3, 9.3], "range": [5.1, 4.2, 3.5], "range_without_RPBE": [1.5, 1.3, 1.0]}}, "backward": {"rev-vdW-DF2_zero_point_change_to_the_top_eV": -0.04, "rev-vdW-DF2_prefactor_over_the_top_at_300_°C_per_s": "1.3e+13", "log10_rate_constant_per_s": {"rev-vdW-DF2": [4.4, 5.9, 7.1], "r²SCAN+rVV10": [3.4, 5.1, 6.4], "optB88-vdW": [4.7, 6.2, 7.3], "RPBE": [6.4, 7.6, 8.5], "range": [3.0, 2.5, 2.1], "range_without_RPBE": [1.3, 1.1, 0.9]}}}, "in_rev-vdW-DF2": {"apart": {"CH3NCH*": "C to 1 Mo and 1 Si; N to 2 Mo", "CH3NC*": "C to 2 Mo; N to 1 Mo", "H*": "H to 2 Mo"}, "along_the_path": {"before": {"eV_against_the_top_on_the_structures_mesh": -0.08, "parting_C1–H2_Å": 1.29, "bonded": "C to 2 Mo; H to 1 Mo"}, "top": {"eV_against_the_top_on_the_structures_mesh": 0.0, "parting_C1–H2_Å": 1.72, "bonded": "C to 1 Mo; H to 1 Mo"}, "after": {"eV_against_the_top_on_the_structures_mesh": -0.02, "parting_C1–H2_Å": 2.06, "bonded": "C to 1 Mo; H to 1 Mo"}}, "at_the_top": {"bonds_to_the_slab_Å": {"C1–Mo(s)": [2.06], "H2–Mo(s)": [1.73]}, "own_bonds_Å": {"C1–N3": 1.22, "N3–C4": 1.43, "C4–H5": 1.1, "C4–H6": 1.1, "C4–H7": 1.11}, "bader_charge_e": -0.49, "bader_charges_e": {"C1": 0.51, "H2": -0.22, "N3": -1.28, "C4": 0.39, "H5": 0.04, "H6": 0.04, "H7": 0.03}, "work_function_eV": {"clean": 4.92, "with_it": 4.38}, "d_band_centre_of_the_bonded_atoms_when_clean_eV": -0.32, "largest_move_of_a_slab_atom_Å": 0.19, "wavenumbers_cm-1": "229i 29 106 123 150 252 278 295 458 647 988 1093 1096 1385 1421 1437 1805 1871 2890 2987 3008", "structure_Å": "C1 0.00 0.00 1.06; H2 -1.12 -1.30 0.88; N3 0.01 0.06 2.28; C4 -0.68 -0.64 3.32; H5 -1.29 0.07 3.90; H6 0.05 -1.10 4.00; H7 -1.34 -1.42 2.89; Mo(s) 0.56 0.57 -0.84; Mo(s) -1.30 -1.44 -0.83"}}, "run_times": ["a search for a fragment's poses with the learned potential PET-MAD (61 atoms): 350 s on 16 vCPUs (AMD EPYC).", "a search for a step's saddles with the learned potential PET-MAD (61 atoms): 722 s on 16 vCPUs (AMD EPYC).", "rev-vdW-DF2 search for a saddle and its ends in our DFT code, with the learned potential PET-MAD choosing the steps, 2 runs (61 atoms): 185 to 574 s each on 16 vCPUs (AMD EPYC, Intel Xeon).", "rev-vdW-DF2 relaxation of a slab in our DFT code (54 atoms): 20 s on 16 vCPUs (AMD EPYC).", "rev-vdW-DF2 single point on a slab in our DFT code, with a search for lower electronic states, 3 runs (54 to 61 atoms): 17 to 137 s each on 16 vCPUs (AMD EPYC, Intel Xeon).", "r²SCAN+rVV10 single point on a slab in our DFT code, with a search for lower electronic states, 2 runs (54 to 61 atoms): 51 to 115 s each on 16 vCPUs (AMD EPYC).", "optB88-vdW single point on a slab in our DFT code, with a search for lower electronic states, 2 runs (54 to 61 atoms): 41 to 50 s each on 16 vCPUs (Intel Xeon).", "RPBE single point on a slab in our DFT code, with a search for lower electronic states, 2 runs (54 to 61 atoms): 37 to 41 s each on 16 vCPUs (Intel Xeon).", "searches for saddles and their ends with a learned potential, and not DFT (61 atoms): 34 s on one shared H100.", "rev-vdW-DF2 force constants of an adsorbate by finite differences in our DFT code, 2 runs (61 atoms): 377 to 467 s each on 16 vCPUs (AMD EPYC, Intel Xeon)."]}